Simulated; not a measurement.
{"step": "RuCl(CO)* → Ru(CO)* + Cl*", "face": "Ru(0001)", "about": "Part of a network of reactions for the thermal atomic layer deposition of Ru on itself. The slab was cut from the crystal at rev-vdW-DF2's lattice (a = 2.711, c = 4.276 Å), and is 6.4 Å thick, with its lowest 50% of atoms held. In rev-vdW-DF2's tests of this slab with Cl, CO and an adatom, a finer k-mesh than the energies' moved an energy of adsorption by up to 0.01 eV (0.5%), a wider cell (where the site was the same) by 0.01 eV (0.6%), and more held layers by 0.07 eV (3.3%), where the percentages are of those energies' mean size.", "method": "Plane-wave PAW DFT in our DFT code. rev-vdW-DF2 made the structures and vibrations, from starts that learned potentials proposed, and r²SCAN+rVV10, optB88-vdW and RPBE are single points on those structures. optB88-vdW is close kin to rev-vdW-DF2, so their agreement shows little, and RPBE has no dispersion, so it binds large fragments too weakly. A star marks what is adsorbed. Each fragment is alone in its cell on a clean face, where a film that grows is crowded and rough. Energies are electronic, with no zero-point energy unless they say so. The slab is Ru64, with its lowest 32 atoms held, in a cell of 1.02 nm² by 22.5 Å, with a dipole correction. Its k-mesh is 2×2 shifted for structures and 3×3 shifted for energies, which are extrapolated from a Gaussian smearing of 0.2 eV. Each energy had a search for lower electronic states. rev-vdW-DF2's also tested for a magnet, and the other methods have spin only where it found one. Wavenumbers are with the slab held still, so by the reduced mass the stretch of a bond to one of its atoms is too low, by up to about half where that atom is much the lighter. Reactants and products are each at their lowest found, and apart, from runs that aren't among those timed here. Atoms count as bonded within 1.22 times the sum of their covalent radii plus 0.1 Å, and hollows of different stacking aren't told apart.", "search": "The learned potential PET-MAD began 18 scans and 40 guesses with the bonds half made, and refined the lowest, which it also tried at 24 other places. Another learned potential climbed from 32 copies of the lowest tops. DFT tried 2 of the lowest paths, and a lower one may exist. Moves between sites and conformers are taken to be faster than the step. One calculator jumped between all these structures, which is the likely cause of any warning on its trajectory's energy.", "known_errors": ["Against 15 barriers of small molecules on Ru, Rh, Ir and NiAl, derived from measurements (three are those of functionals that match molecular beams, one of them RPBE), the mean absolute error was 0.41 eV (46% of the mean size) in rev-vdW-DF2, 0.50 (55%) in r²SCAN+rVV10, 0.35 (39%) in optB88-vdW and 0.16 (18%) in RPBE. On average rev-vdW-DF2 put the 7 from the gas 0.56 eV (77%) too low, the 5 splittings on the surface 0.29 eV (31%) too low and the 3 recombinations 0.28 eV (22%) too high. In rev-vdW-DF2, 29 differences between them of over 0.2 eV (0.87 on average) were 58% off, and 86% had the right sign. So rev-vdW-DF2 missed our pass mark (0.2 eV and 25%, with differences under 50% off and 85% right in sign). RPBE met it. Trends between faces are barely tested. No measured case had a halogen, a precursor or a large ligand, or was on Mo or a silicide.", "In all 26 whole reactions that were checked against tabulated enthalpies (of metal halides, carbonyls and RuO₄), all four methods put the way from the gaseous precursor to the film too far uphill, by a mean 1.6 to 1.9 eV a molecule (47% to 57% of the mean size). Their spread doesn't show this error, and how it's shared among the steps is unknown.", "A random 162 steps were searched again on PET-MAD alone, about three times as hard and from another seed. In rev-vdW-DF2 its top was over 0.1 eV lower (about 14% of a typical barrier) in 24, and that much higher in 11. Only 10 of the lower ones were converged saddles that lead to the products, and those were at most 0.5 eV lower.", "As a test of the program alone, VASP made r²SCAN+rVV10 single points on the same structures for 1099 steps of smaller fragments without spin. Its barriers differed from our DFT code's by a mean 0.004 eV (0.6% of their mean size), and by at most 0.03."], "outcome": "The top is a saddle that was converged on DFT's forces, with a negative curvature along its mode. DFT relaxations from its two sides gave the structures before and after it. Those could stop at 0.05 eV/Å, so either may be a shelf and no true minimum.", "top_above_the_reactants_eV": {"rev-vdW-DF2": 0.35, "r²SCAN+rVV10": 0.36, "optB88-vdW": 0.38, "RPBE": 0.41, "range": "0.06 eV, 16% of their mean size (0.03 eV without RPBE)"}, "reaction_energy_eV": {"rev-vdW-DF2": 0.12, "r²SCAN+rVV10": 0.11, "optB88-vdW": 0.18, "RPBE": 0.2, "range": "0.09 eV, 59% of their mean size (0.07 eV without RPBE)", "signs": "agree"}, "rates": {"about": "By transition-state theory, at kT/h over the highest in free energy of the top and the two sides, with no tunnelling, diffusion or count of equivalent paths. Where two fragments meet, a constant is per site, and is to be multiplied by both coverages. The adsorbate's atoms vibrate harmonically on a rigid slab, with imaginary modes and those under 50 cm⁻¹ raised to that, which understates the entropy of what is loosely bound.", "°C": [200, 300, 400], "forward": {"rev-vdW-DF2_zero_point_change_to_the_top_eV": -0.01, "rev-vdW-DF2_prefactor_over_the_top_at_300_°C_per_s": "2.8e+12", "log10_rate_constant_per_s": {"rev-vdW-DF2": [8.8, 9.4, 9.9], "r²SCAN+rVV10": [8.7, 9.4, 9.9], "optB88-vdW": [8.5, 9.2, 9.7], "RPBE": [8.2, 8.9, 9.4], "range": [0.6, 0.5, 0.5], "range_without_RPBE": [0.3, 0.2, 0.2]}}, "backward": {"rev-vdW-DF2_zero_point_change_to_the_top_eV": -0.01, "rev-vdW-DF2_prefactor_over_the_top_at_300_°C_per_s": "3.9e+12", "log10_rate_constant_per_s": {"rev-vdW-DF2": [10.2, 10.6, 10.9], "r²SCAN+rVV10": [10.1, 10.5, 10.8], "optB88-vdW": [10.6, 10.9, 11.2], "RPBE": [10.4, 10.8, 11.1], "range": [0.5, 0.4, 0.4], "range_without_RPBE": [0.5, 0.4, 0.4]}}}, "in_rev-vdW-DF2": {"apart": {"RuCl(CO)*": "Ru to 3 Ru; C to 1 Ru; Cl to 1 Ru", "Ru(CO)*": "Ru to 3 Ru; C to 1 Ru", "Cl*": "Cl to 3 Ru"}, "along_the_path": {"before": {"eV_against_the_top_on_the_structures_mesh": -0.33, "parting_Ru1–Cl4_Å": 2.37, "bonded": "Ru to 3 Ru; C to 1 Ru; Cl to 1 Ru"}, "top": {"eV_against_the_top_on_the_structures_mesh": 0.0, "parting_Ru1–Cl4_Å": 3.11, "bonded": "Ru to 3 Ru; C to 1 Ru; Cl to 2 Ru"}, "after": {"eV_against_the_top_on_the_structures_mesh": -0.14, "parting_Ru1–Cl4_Å": 3.91, "bonded": "Ru to 3 Ru; C to 1 Ru; Cl to 3 Ru"}}, "at_the_top": {"bonds_to_the_slab_Å": {"Ru1–Ru(s)": [2.36, 2.42, 2.64], "C2–Ru(s)": [1.99], "Cl4–Ru(s)": [2.44, 2.5]}, "own_bonds_Å": {"Ru1–C2": 2.03, "C2–O3": 1.19}, "bader_charge_e": -0.66, "bader_charges_e": {"Ru1": 0.21, "C2": 0.69, "O3": -1.09, "Cl4": -0.47}, "work_function_eV": {"clean": 5.3, "with_it": 5.25}, "d_band_centre_of_the_bonded_atoms_when_clean_eV": -1.46, "largest_move_of_a_slab_atom_Å": 0.14, "wavenumbers_cm-1": "70i 47 93 114 125 182 198 234 387 404 427 1763", "structure_Å": "Ru1 0.00 0.00 1.86; C2 -0.14 2.01 2.12; O3 -0.20 2.59 3.15; Cl4 1.20 -2.86 2.09; Ru(s) -1.54 -0.48 0.06; Ru(s) -0.08 1.99 0.13; Ru(s) 1.38 -0.43 0.00; Ru(s) -0.09 -2.78 0.02; Ru(s) 2.62 -2.74 0.03"}}, "run_times": ["a search for a fragment's poses with the learned potential PET-MAD (68 atoms): 473 s on 16 vCPUs (AMD EPYC).", "a search for a step's saddles with the learned potential PET-MAD (68 atoms): 489 s on 16 vCPUs (AMD EPYC).", "rev-vdW-DF2 search for a saddle and its ends in our DFT code, with the learned potential PET-MAD choosing the steps (68 atoms): 589 s on 16 vCPUs (AMD EPYC).", "rev-vdW-DF2 relaxation of a slab in our DFT code (64 atoms): 29 s on 16 vCPUs (AMD EPYC).", "rev-vdW-DF2 single point on a slab in our DFT code, with a search for lower electronic states, 3 runs (64 to 68 atoms): 16 to 310 s each on 16 vCPUs (AMD EPYC).", "r²SCAN+rVV10 single point on a slab in our DFT code, with a search for lower electronic states, 2 runs (64 to 68 atoms): 130 to 151 s each on 16 vCPUs (AMD EPYC).", "optB88-vdW single point on a slab in our DFT code, with a search for lower electronic states, 2 runs (64 to 68 atoms): 32 to 65 s each on 16 vCPUs (AMD EPYC).", "RPBE single point on a slab in our DFT code, with a search for lower electronic states, 2 runs (64 to 68 atoms): 24 to 52 s each on 16 vCPUs (AMD EPYC).", "searches for saddles and their ends with a learned potential, and not DFT (68 atoms): 18 s on one shared H100.", "rev-vdW-DF2 force constants of an adsorbate by finite differences in our DFT code (68 atoms): 412 s on 16 vCPUs (AMD EPYC)."]}